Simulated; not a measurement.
{"formula": "KV6O11", "space_group": "P2_1", "property": "electric field gradients and quadrupole couplings", "method": {"name": "r²SCAN+U (U = 1 eV on V)", "program": "dft", "known_error": "In our tests on 74 crystals, none a known magnet or with a U, 83 quadrupole couplings lay typically 10% from the measured ones, but small ones can be far off, and in four salts with nearly degenerate d orbitals Fe's Mössbauer splittings were mostly 1.6 to 3 times too large."}, "notes": ["The gradients are for atoms at rest. Vzz is the tensor's principal value of largest size. A coupling is the size of eQVzz/h, for the isotope's tabulated quadrupole moment Q (Stone, IAEA, INDC(NDS)-0833, 2021). A site's number counts its element's sites in the structure's order.", "The gradients are those of the magnetic state, whose order, uneven filling of the orbitals or slight distortion can give a site a gradient or an asymmetry that the structure's symmetry forbids. Where it makes a site's atoms differ, the largest is given. An NQR line leaves out the hyperfine field of that order, which would split it.", "The remaining notes are on the crystal's structure and ground state.", "In our tests on oxides, the gap in r²SCAN with a U missed measured ones by 0.5 eV on average, and was about as often too wide as too narrow.", "r²SCAN+U can choose the wrong magnetic order, or give one to a crystal that really has none.", "With a U, an order of the d orbitals can distort a crystal far more than it really does."], "caution": "Some of these results are doubtful; see the notes after them.", "values": {"sites": {"K": {"Vzz_1e21_V_per_m2": -1.39, "asymmetry": 0.04, "isotope": "39K", "quadrupole_coupling_size_MHz": 2.02, "highest_NQR_line_MHz": 1.01}, "V1": {"Vzz_1e21_V_per_m2": -2.92, "asymmetry": 0.94, "Vzz_axis": "at 69° to its shortest bond (to O)", "isotope": "51V", "quadrupole_coupling_size_MHz": 3.67, "highest_NQR_line_MHz": 0.712}, "V2": {"Vzz_1e21_V_per_m2": -6.75, "asymmetry": 0.35, "Vzz_axis": "at 64° to its shortest bond (to O)", "isotope": "51V", "quadrupole_coupling_size_MHz": 8.49, "highest_NQR_line_MHz": 1.8}, "V3": {"Vzz_1e21_V_per_m2": -7.87, "asymmetry": 0.28, "Vzz_axis": "along a", "isotope": "51V", "quadrupole_coupling_size_MHz": 9.9, "highest_NQR_line_MHz": 2.1}, "V4": {"Vzz_1e21_V_per_m2": 3.1, "asymmetry": 0.77, "Vzz_axis": "at 39° to its shortest bond (to O)", "isotope": "51V", "quadrupole_coupling_size_MHz": 3.9, "highest_NQR_line_MHz": 0.783}, "V5": {"Vzz_1e21_V_per_m2": 5.57, "asymmetry": 0.89, "Vzz_axis": "at 63° to its shortest bond (to O)", "isotope": "51V", "quadrupole_coupling_size_MHz": 7.01, "highest_NQR_line_MHz": 1.37}, "V6": {"Vzz_1e21_V_per_m2": -4.53, "asymmetry": 0.56, "Vzz_axis": "towards a neighbouring O", "isotope": "51V", "quadrupole_coupling_size_MHz": 5.69, "highest_NQR_line_MHz": 1.18}, "O1": {"Vzz_1e21_V_per_m2": -2.82, "asymmetry": 0.83, "isotope": "17O", "quadrupole_coupling_size_MHz": 1.75, "highest_NQR_line_MHz": 0.475}, "O2": {"Vzz_1e21_V_per_m2": -2.6, "asymmetry": 0.69, "isotope": "17O", "quadrupole_coupling_size_MHz": 1.61, "highest_NQR_line_MHz": 0.448}, "O3": {"Vzz_1e21_V_per_m2": 2.32, "asymmetry": 0.38, "isotope": "17O", "quadrupole_coupling_size_MHz": 1.44, "highest_NQR_line_MHz": 0.42}, "O4": {"Vzz_1e21_V_per_m2": 2.53, "asymmetry": 0.22, "isotope": "17O", "quadrupole_coupling_size_MHz": 1.57, "highest_NQR_line_MHz": 0.466}, "O5": {"Vzz_1e21_V_per_m2": 4.63, "asymmetry": 0.23, "isotope": "17O", "quadrupole_coupling_size_MHz": 2.87, "highest_NQR_line_MHz": 0.851}, "O6": {"Vzz_1e21_V_per_m2": -2.51, "asymmetry": 0.85, "isotope": "17O", "quadrupole_coupling_size_MHz": 1.56, "highest_NQR_line_MHz": 0.422}, "O7": {"Vzz_1e21_V_per_m2": 2.68, "asymmetry": 0.78, "isotope": "17O", "quadrupole_coupling_size_MHz": 1.66, "highest_NQR_line_MHz": 0.455}, "O8": {"Vzz_1e21_V_per_m2": -2.43, "asymmetry": 0.52, "isotope": "17O", "quadrupole_coupling_size_MHz": 1.5, "highest_NQR_line_MHz": 0.431}, "O9": {"Vzz_1e21_V_per_m2": -3.0, "asymmetry": 0.46, "isotope": "17O", "quadrupole_coupling_size_MHz": 1.86, "highest_NQR_line_MHz": 0.537}, "O10": {"Vzz_1e21_V_per_m2": -2.92, "asymmetry": 0.98, "isotope": "17O", "quadrupole_coupling_size_MHz": 1.81, "highest_NQR_line_MHz": 0.48}, "O11": {"Vzz_1e21_V_per_m2": 4.62, "asymmetry": 0.13, "isotope": "17O", "quadrupole_coupling_size_MHz": 2.86, "highest_NQR_line_MHz": 0.856}}}, "structure": {"cell": {"a": 5.724, "b": 13.165, "c": 5.804, "beta": 119.03}, "sites": [["K", "2a", 0.1682, 0, 0.3344], ["V", "2a", 0.0032, 0.2503, 0.4933], ["V", "2a", 0.0072, 0.7522, 0.0138], ["V", "2a", 0.167, 0.5018, 0.3343], ["V", "2a", 0.486, 0.2505, 0.4914], ["V", "2a", 0.4979, 0.6056, 0.9962], ["V", "2a", 0.4981, 0.8977, 0.9988], ["O", "2a", 0.1509, 0.673, 0.8322], ["O", "2a", 0.1619, 0.3259, 0.8343], ["O", "2a", 0.1623, 0.3399, 0.3161], ["O", "2a", 0.1697, 0.6632, 0.3304], ["O", "2a", 0.1997, 0.0003, 0.8559], ["O", "2a", 0.3225, 0.1733, 0.169], ["O", "2a", 0.325, 0.8262, 0.6435], ["O", "2a", 0.3323, 0.8258, 0.1691], ["O", "2a", 0.3338, 0.172, 0.6564], ["O", "2a", 0.3377, 0.4991, 0.6749], ["O", "2a", 0.3439, 0.5001, 0.1431]], "relaxed_in": "r²SCAN+U (U = 1 eV on V)", "starting_structure": "a calculated one from the Materials Project"}, "ground_state": {"method": "r²SCAN+U", "program": "dft", "energy_above_hull_meV_per_atom": 10, "magnetic_order": "ferromagnetic"}, "notes_on_the_results": {"notes": ["By Löwdin's projections, V2's d orbitals hold 3.17 electrons, and dxy + dx²−y² − (dxz + dyz)/2 − dz² is −0.36, with z along the axis of Vzz; V3's d orbitals hold 3.20 electrons, and dxy + dx²−y² − (dxz + dyz)/2 − dz² is −0.42, with z along the axis of Vzz; V5's d orbitals hold 3.23 electrons, and dxy + dx²−y² − (dxz + dyz)/2 − dz² is +0.28, with z along the axis of Vzz. These counts move charge from anions to cations, so they compare only between sites with like neighbours, and to about 0.03 electron. A positive imbalance makes Vzz more positive, but uneven p orbitals, which aren't counted, often outweigh it.", "Where the asymmetry is near 1, Vzz's sign and axis say little.", "The remaining notes are on the crystal's structure and ground state.", "The crystal's structure is within 0.1 Å of space group Cmc2_1.", "The crystal's relaxation began in space group P6_3mc with 36 atoms in the primitive cell, and didn't keep that symmetry.", "The electrons with a U may settle in several states, and this is the lowest that a search found in this cell."]}, "run_times": {"this_property": ["r²SCAN+U single point with electric field gradients (36 atoms, 144 k-points, spin-polarised): 3.9 min on 16 vCPUs (AMD EPYC).", "r²SCAN+U single point (36 atoms, 144 k-points, spin-polarised): 4.4 min on 16 vCPUs (AMD EPYC).", "Together these used 2.2 vCPU-hours."]}}